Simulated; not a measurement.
{"formula": "Dy2Be2GeO7", "space_group": "P-42_1m", "property": "large polarons", "method": {"name": "r²SCAN, by Fröhlich's model and Feynman's solution of it, from the band masses, the Born charges and the vibrations at Γ", "program": "our DFT code", "known_error": "In our tests on six simple semiconductors and halides, the electrons' coupling lay within 20% of the value that follows from measurements in five (listed by Devreese, arXiv:cond-mat/0004497) and was half of it in CuCl (whose measured phonon we took from memory), and holes, edges of d or f bands and compounds of Pb, Bi or Po weren't tested; none of those tests used our PAW files with 4f in the core."}, "notes": ["With 4f held in the core, the band edges are those of the other electrons, and the real crystal may have a 4f level between them.", "Masses are in electron masses, at the polar phonons' energy from each band edge, and α is the Fröhlich coupling. The model leaves out short-range forces, which can trap a carrier whatever its α.", "Here k is in the reciprocal vectors of the cell that is given.", "The remaining notes are on the crystal's structure and ground state.", "Dy is calculated as trivalent, with its 4f electrons held in the core, so their moment and levels are left out. Its PAW file is pslibrary's, regenerated with an added f projector that was set by agreement with VASP.", "The gap in r²SCAN is usually too narrow, but the 4f levels that are left out, above all Pr's and Tb's, can really lie inside a wide gap, and make the real one narrower still."], "structure": {"cell": {"a": 7.382, "c": 4.777}, "sites": [["Dy", "4e", 0.1582, 0.6582, 0.4945], ["Be", "4e", 0.3648, 0.8648, 0.0479], ["Ge", "2a", 0, 0, 0], ["O", "2c", 0, 0.5, 0.8145], ["O", "4e", 0.3578, 0.8578, 0.7177], ["O", "8f", 0.0811, 0.1712, 0.7832]], "relaxed_in": "r²SCAN", "starting_structure": "a measured one from the Crystallography Open Database"}, "values": {"electron_frohlich_coupling": 2.07, "electron_polaron_binding_meV": 140, "electron_polaron_mass_m_e": 0.73, "hole_frohlich_coupling": null, "hole_polaron_binding_meV": null, "hole_polaron_mass_m_e": null, "mean_longitudinal_polar_phonon_meV": 66}, "ground_state": {"method": "r²SCAN", "program": "our DFT code", "energy_above_hull_meV_per_atom": 0, "magnetic_order_without_4f_moments": "none"}, "notes_on_the_results": {"notes": ["ε∞ is 3.55 and ε₀ is 12.0, and 1/ε∞ − 1/ε₀, as a mean over directions, is 0.198. The longitudinal polar modes that screen most lie between 34 and 125 meV. One mean stands for them only roughly.", "Electrons, at Γ: the conductivity mass is 0.49, and α uses ⟨√m⟩² = 0.49. Summed over the polar modes, α is 2.07, and with a mean phonon of 66 meV the length √(ħ/2mω) is 10.8 Å. The polaron is bound by 140 meV, and its mass is 0.73.", "Holes, at Γ: the conductivity mass is 3.3, and α uses ⟨√m⟩² = 3.2, over 2 bands. Summed over the polar modes, α is 5.23, and with a mean phonon of 66 meV the length √(ħ/2mω) is 4.3 Å. The polaron is bound by 374 meV, and its mass is 35. With the band's anisotropy, the coupling is taken to add to the polaron's mass as α = 6.62 would in a round band. The bands' mixing, which is left out, would make the polaron heavier. By direction and band, the masses run from about 0.49 to 11 or more, so one mass stands for them only roughly. The polaron's mass is unsure, since at so strong a coupling it rises steeply with any error in α, and the carrier may trap itself. None of these numbers for the holes counts as a value, since in r²SCAN another valley at a point near k = (0.14, 0.14, 0.5), or a flat stretch of the band, lies within 0.05 eV of their edge, and the model leaves that out."]}, "run_times": {"this_property": ["Our DFT code, r²SCAN DFPT Γ-point phonons, permittivity and Born charges with their ground state (24 atoms, 45 k-points, 96-point k-mesh for the field's response in a reduced basis): 5.4 min on 16 vCPUs (AMD EPYC).", "Our DFT code, r²SCAN single point with band energies (24 atoms, 45 k-points, bands at 49 k-points): 16 s on 16 vCPUs (AMD EPYC).", "Our DFT code, r²SCAN single point with band energies, 3 runs (24 atoms, 45 k-points): from 16 s (bands at 11 k-points) to 23 s (bands at 20 k-points) on 4 vCPUs (AMD EPYC), summing to 59 s.", "Together these used 94 vCPU-minutes."]}}